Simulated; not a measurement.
{"formula": "ScRh6P4", "space_group": "P-6", "property": "electric field gradients and quadrupole couplings", "method": {"name": "r²SCAN", "program": "dft", "known_error": "In our tests on 74 crystals, 83 quadrupole couplings of various elements lay typically 10% from the measured ones, and within 25% four times in five, though small ones can be far off."}, "notes": ["The gradients are for atoms at rest. Vzz is the tensor's principal value of largest size. A coupling is the size of eQVzz/h, for the isotope's tabulated quadrupole moment Q (Stone, IAEA, INDC(NDS)-0833, 2021). A site's number counts its element's sites in the structure's order."], "caution": "Some of these results are doubtful; see the notes after them.", "structure": {"cell": {"a": 6.949, "c": 3.682}, "sites": [["Sc", "1a", 0, 0, 0], ["Rh", "3j", 0.4947, 0.0661, 0], ["Rh", "3k", 0.1737, 0.7842, 0.5], ["P", "1c", "1/3", "2/3", 0], ["P", "3k", 0.3649, 0.1703, 0.5]], "relaxed_in": "r²SCAN", "starting_structure": "a calculated one from the Materials Project"}, "values": {"sites": {"Sc": {"Vzz_1e21_V_per_m2": -0.74, "asymmetry": 0.0, "Vzz_axis": "along c", "isotope": "45Sc", "quadrupole_coupling_size_MHz": 3.93, "highest_NQR_line_MHz": 0.842}, "Rh1": {"Vzz_1e21_V_per_m2": -2.0, "asymmetry": 0.45}, "Rh2": {"Vzz_1e21_V_per_m2": -2.56, "asymmetry": 0.12}, "P1": {"Vzz_1e21_V_per_m2": -0.88, "asymmetry": 0.0}, "P2": {"Vzz_1e21_V_per_m2": 4.24, "asymmetry": 0.83}}}, "ground_state": {"method": "r²SCAN", "program": "dft", "energy_above_hull_meV_per_atom": 46, "magnetic_order": "none"}, "notes_on_the_results": {"notes": ["At Rh1, Rh2, P1 and P2, a coarser mesh of k-points may change the gradient by up to a quarter, or by 0.04 × 10²¹ V/m² where it is small.", "Where the asymmetry is near 1, Vzz's sign and axis say little.", "The remaining notes are on the crystal's structure and ground state.", "Learned potentials relaxed some other structures of this formula and put them higher, and DFT didn't calculate them, so one may still be lower."]}, "run_times": {"this_property": ["r²SCAN single point with electric field gradients (11 atoms, 1,377 k-points): 13 s on 16 vCPUs (AMD EPYC).", "r²SCAN single point with electric field gradients (11 atoms, 686 k-points): 31 s on 4 vCPUs (Intel Xeon).", "Together these used 5.5 vCPU-minutes."]}}